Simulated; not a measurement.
{"formula": "Li6HfTi2N6", "space_group": "P-3", "property": "relaxed structure and formation energy", "method": {"name": "r²SCAN", "program": "dft", "known_error": "On compounds other than oxides and halides in our tests, it missed measured formation enthalpies by 0.06 eV per atom and volumes by 1.6% on average. Its competing phases and elements may have used any of our builds. Put on one zero, their energies agreed within 0.13 meV per atom in nine of ten, but about one magnetic run in fifty ended in another state."}, "notes": ["A learned potential took the relaxation's first steps, and DFT finished it. No distortion of lower symmetry was looked for, except any that an order of spins or orbitals brings, so the crystal may be unstable against one.", "The values with spin–orbit coupling rest on a further run, with no atom moved. All the others leave it out.", "The hull is built from a list of measured and predicted phases of these elements, in the same method. Most of those were relaxed by a learned potential and then loosely by DFT, which in a few left the potential's cell as it was.", "In our tests the cohesive energies of 22 transition metals missed by 0.4 eV per atom on average, and a compound carries its elements' errors in proportion.", "The formation energy is relative to bcc Li, hcp Hf, ω-Ti (lower in r²SCAN than its usual form) and N₂ molecules.", "Our list of phases has no other structure of this formula, so none was compared.", "The gap in r²SCAN is typically 20 to 30% too narrow, by our tests."], "values": {"formation_energy_eV_per_atom": -1.264, "energy_above_hull_meV_per_atom": 23, "cohesive_energy_eV_per_atom": 4.86, "band_gap_eV": 1.87, "gap_is_direct": false, "least_direct_gap_eV": 2.52, "density_g_per_cm3": 4.78, "volume_Å3_per_atom": 9.26, "magnetic_order": "none", "formation_energy_with_spin_orbit_eV_per_atom": -1.263, "band_gap_with_spin_orbit_eV": 1.85, "least_direct_gap_with_spin_orbit_eV": 2.49, "dimensions_of_bonding": 3, "is_polar": false, "nearest_neighbours_Å": {"Li–N": 1.97, "Ti–N": 1.98, "Hf–N": 2.19}, "neighbours": {"Li": "4 N at 1.97 to 2.18 Å [LiN₄ tetrahedron, uneven bonds, angles 96 to 117°]", "Hf": "6 N at 2.19 Å, 6 Li at 2.74 Å and 6 Ti at 3.16 Å [HfN₆ octahedron, angles 86 to 94°]", "Ti": "6 N (3 at 1.98 and 3 at 2.35 Å), 6 Li (3 at 2.63 and 3 at 2.83 Å), 3 Hf at 3.16 Å and 3 Ti at 3.19 Å [TiN₆ octahedron, uneven bonds, angles 86 to 99°]", "N": "4 Li at 1.97 to 2.18 Å, 2 Ti at 1.98 and 2.35 Å and 1 Hf at 2.19 Å"}, "shortest_distances_of_other_pairs_Å": {"Li–Li": 2.24}, "lowest_mixture_of_other_formulas": [{"formula": "Li2TiN2", "space_group": "Pmma", "share_of_atoms": 0.667, "formation_energy_eV_per_atom": -1.252, "structure_is_from": "our own calculations"}, {"formula": "Li2HfN2", "space_group": "P-3m1", "share_of_atoms": 0.333, "formation_energy_eV_per_atom": -1.357, "structure_is_from": "the Materials Project"}], "energy_above_that_mixture_meV_per_atom": 23}, "structure": {"cell": {"a": 5.457, "c": 5.388}, "sites": [["Li", "6g", 0.0284, 0.3516, 0.3761], ["Hf", "1a", 0, 0, 0], ["Ti", "2d", "1/3", "2/3", 0.9557], ["N", "6g", 0.0162, 0.3463, 0.7807]], "relaxed_in": "r²SCAN", "before_relaxation": {"source": "a calculated one, made by putting other elements into a structure from the Materials Project or the Crystallography Open Database and relaxing it with the learned potential PET-OMat", "space_group": "P-3", "cell": {"a": 5.492, "c": 5.443}, "sites": [["Li", "6g", 0.0311, 0.3533, 0.3733], ["Hf", "1a", 0, 0, 0], ["Ti", "2d", "1/3", "2/3", 0.9533], ["N", "6g", 0.017, 0.3457, 0.7818]]}}, "notes_on_the_results": {"notes": ["Through its 4 N, Li shares edges with 3 Li, 1 Hf and 2 Ti, and corners with 6 Li (Li–N–Li 96 to 111°), 2 Hf and 4 Ti. Through its 6 N, Hf shares edges with 6 Li and 6 Ti, and corners with 12 Li. Through its 6 N, Ti shares edges with 6 Li, 3 Hf and 3 Ti, and corners with 12 Li.", "No moments survive from a start with parallel spins.", "The band gap is indirect, from Γ to L. The least direct gap lies at Γ."]}, "run_times": {"relaxation_and_ground_state": ["r²SCAN single point, 3 runs (15 atoms): from 8 s (4×4×4 k-mesh) to 18 s (324 k-points) on 4 vCPUs (Intel Xeon), summing to 40 s.", "r²SCAN relaxation (15 atoms, 81 k-points, 8 steps): 17 s on 4 vCPUs (Intel Xeon).", "r²SCAN single point with band energies, 3 runs (15 atoms, 81 k-points): from 11 s (bands at 21 k-points) to 18 s (bands at 91 k-points) on 4 vCPUs (Intel Xeon), summing to 42 s.", "r²SCAN+SOC single point with band energies (15 atoms, 4×4×4 k-mesh, bands at 9 k-points): 7 s on 16 vCPUs (Intel Xeon).", "Together these used 8.5 vCPU-minutes."]}}